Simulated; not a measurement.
{"formula": "WFeSi", "space_group": "F-43m", "property": "lattice thermal conductivity", "of": {"temperature_K": 300}, "method": {"name": "the phonons' Boltzmann equation with three-phonon, four-phonon and isotope scattering, and wave-like tunnelling between branches, on forces from r²SCAN", "program": "The DFT code, phono3py 4.13 and FourPhonon 1.3, with our own scripts for the force constants", "known_error": "In our test of r²SCAN near 300 K on 44 crystals that are bonded in three dimensions, it lay typically 13% above single crystals' measured values and 50% above polycrystals', and one in ten was off by a factor of 2."}, "notes": ["The conductivity is a mean over directions, for the perfect lattice as it is at 0 K, whether or not that survives to this temperature.", "The force constants were fitted to the forces in 78 randomly displaced supercells, without the long-range forces of Born charges, for which the crystal's gap in r²SCAN is too narrow.", "The strongest bonds set the cubic forces' share, which says little of a loosely held atom.", "The carriers' medians are weighted by the heat that each mode carries, and that of the free path needn't be the product of the other two. These medians follow whichever modes still carry the heat, so more scattering can raise them.", "Branches are counted from the lowest at each wavevector.", "The phonons' mesh has 4,913 wavevectors, and a listed mode's share of the heat is that of all its equivalent wavevectors together. The modes nearest Γ also stand for the longer waves that the mesh misses, so their shares, and those of the lowest frequencies, depend on the mesh.", "The grains' walls are taken to scatter every phonon.", "The crystal is taken as perfectly ordered, and any mixing of its elements on one kind of site, as in a solid solution, would usually lower the conductivity, and greatly if their masses differ widely.", "Wavevectors q are in the reciprocal axes of the conventional cell.", "The values leave out spin–orbit coupling.", "The remaining notes are on the crystal's structure and ground state.", "r²SCAN puts the magnetic metals Cr, Fe and Co too low in energy beside many of their compounds, so one that has been made can seem unstable, most of all where that element is among its competing phases.", "In an intermetallic compound, boride, carbide or silicide of a transition metal, the gap in r²SCAN can be too wide as well as too narrow."], "values": {"conductivity_W_per_m_K": 38, "isotopically_pure_conductivity_W_per_m_K": 39, "conductivity_in_100_nm_grains_W_per_m_K": 17, "frequency_below_which_heat_is_carried_in_100_nm_grains_cm-1": {"50%": 122, "90%": 331}, "percent_of_heat_by_the_lowest_three_branches_in_100_nm_grains": 84, "lattice_thermal_diffusivity_mm2_per_s": 15, "isochoric_heat_capacity_MJ_per_m3_K": 2.55, "heat_carriers": {"median_free_path_nm": 160, "median_speed_km_per_s": 3.3, "median_lifetime_ps": 41, "percent_of_heat_capacity_that_carries_half_the_heat": 1.5}, "frequency_below_which_heat_is_carried_cm-1": {"50%": 81, "90%": 172}, "percent_of_heat_by_frequency_cm-1": {"0 to 50": 23, "50 to 100": 37, "100 to 150": 26, "150 to 200": 6, "200 to 250": 0, "250 to 300": 2, "300 to 350": 4, "over 350": 3}, "percent_of_heat_by_branch": {"1": 28, "2": 30, "3": 34, "4": 0, "5": 1, "6": 4, "7 to 9": 2}, "modes_that_carry_the_most_heat": [{"branch": 3, "at": "q = (1/17, 1/17, 1/17)", "equivalent_wavevectors": 8, "frequency_cm-1": 41, "speed_km_per_s": 6.4, "lifetime_ps": 190, "percent_of_heat": 6.1}, {"branch": 3, "at": "q = (3/17, 1/17, 1/17)", "equivalent_wavevectors": 24, "frequency_cm-1": 75, "speed_km_per_s": 5.8, "lifetime_ps": 68, "percent_of_heat": 3.8}, {"branch": 3, "at": "q = (2/17, 2/17, 0)", "equivalent_wavevectors": 12, "frequency_cm-1": 65, "speed_km_per_s": 6.0, "lifetime_ps": 99, "percent_of_heat": 3.3}, {"branch": 1, "at": "q = (1/17, 1/17, 1/17)", "equivalent_wavevectors": 8, "frequency_cm-1": 22, "speed_km_per_s": 3.6, "lifetime_ps": 280, "percent_of_heat": 2.8}, {"branch": 2, "at": "q = (1/17, 1/17, 1/17)", "equivalent_wavevectors": 8, "frequency_cm-1": 22, "speed_km_per_s": 3.6, "lifetime_ps": 280, "percent_of_heat": 2.8}, {"branch": 3, "at": "q = (2/17, 0, 0)", "equivalent_wavevectors": 6, "frequency_cm-1": 46, "speed_km_per_s": 6.3, "lifetime_ps": 110, "percent_of_heat": 2.3}, {"branch": 2, "at": "q = (4/17, 2/17, 0)", "equivalent_wavevectors": 24, "frequency_cm-1": 57, "speed_km_per_s": 3.4, "lifetime_ps": 110, "percent_of_heat": 1.9}, {"branch": 3, "at": "q = (3/17, 3/17, 1/17)", "equivalent_wavevectors": 24, "frequency_cm-1": 96, "speed_km_per_s": 5.3, "lifetime_ps": 44, "percent_of_heat": 1.9}], "heat_capacity_weighted_anharmonic_linewidth_percent_of_frequency": 0.31, "cubic_forces_at_classical_thermal_displacements_percent_of_harmonic": 9, "four_phonon_percent_of_heat_carrying_phonons_scattering": 1, "tunnelling_percent_of_conductivity": 0}, "structure": {"cell": {"a": 5.512}, "sites": [["W", "4a", 0, 0, 0], ["Fe", "4c", 0.25, 0.25, 0.25], ["Si", "4b", 0.5, 0.5, 0.5]], "relaxed_in": "r²SCAN", "starting_structure": "a calculated one from the Materials Project"}, "ground_state": {"method": "r²SCAN", "program": "dft", "energy_above_hull_meV_per_atom": 97, "magnetic_order": "none"}, "notes_on_the_results": {"notes": ["The conductivity would be 2% higher without four-phonon scattering, and 2% lower in the relaxation-time approximation.", "Our own correction for the longest sound waves, which phono3py's mesh samples poorly, gives 9% of the conductivity.", "By the fitted force constants, the lowest optical mode at Γ is 267 cm⁻¹, with 38% of its kinetic energy on Fe, 31% on W and 31% on Si; and the lowest mode of the waves that double the cell, at L, is 136 cm⁻¹, moving the atoms mostly across the wavevector, with 87% of its kinetic energy on W and 12% on Fe. A mode can be low because its atoms are heavy, so these shares needn't show which atom is held most loosely.", "A separate calculation of its harmonic spectrum, by frozen waves, found no imaginary mode at its own wavevectors.", "The remaining notes are on the crystal's structure and ground state.", "The crystal lies 97 meV per atom above another structure of this formula, one from our own calculations in space group Cmcm."]}, "run_times": {"this_property": ["Drawing of randomly displaced supercells: 1 s on 4 vCPUs (AMD EPYC).", "r²SCAN single point, 78 runs: from 6 s (18 atoms, 84 k-points) to 70 s (30 atoms, 105 k-points) on 16 vCPUs, summing to 31 min.", "r²SCAN single point, 4 runs (18 atoms, 4×4×4 k-mesh): 35 to 47 s each on 4 vCPUs (Intel Xeon), summing to 2.8 min.", "phono3py and FourPhonon, phonon Boltzmann transport with three-phonon scattering and randomly sampled four-phonon processes, after a fit of force constants to given forces (3 atoms, 4,913 three-phonon q-points): 77 s on 16 vCPUs (AMD EPYC).", "Together these used 8.9 vCPU-hours."]}}